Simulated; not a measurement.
{"formula": "La3ZnSi3", "space_group": "Imm2", "property": "orbital make-up of the electronic states", "method": {"name": "r²SCAN, with Löwdin's projections of the states", "program": "our DFT code", "known_error": "In our tests on 61 crystals, our DFT code and VASP agreed within 0.05 eV on a centre and 1 point on a share nine times in ten, but another choice of orbitals often changes a share by 10 to 60% of itself, and typically moves a centre by 0.1 eV, or by 0.3 for an early metal's d and 0.7 for a metal's p."}, "notes": ["Our DFT code projects the states on free atoms' orbitals, made orthogonal by Löwdin's method, and our own script averages over energy, so counts and shares are approximate.", "A shell's centre is the mean energy of the middle 80% of its filled states, over all its element's atoms, and its marks are the means around their 10% and 90% points. Its count includes its share of the bonds, so a formally empty shell has one too.", "In our tests against measurement (in arXiv:1505.05245 and arXiv:2007.11150), r²SCAN put the d states of Zn and Cd 1.6 to 3.2 eV too high.", "Energies are from the Fermi level, and states are counted down to −12 eV, or −17 for La 5d, Zn 3d and Si 3p. A shell may have gaps between its marks, so its centre is a mean and needn't be a level. Weight in a distant band can pull a mark far out, and the centre too.", "Densities of states are of both spins, and are converged to about 5%, except beside narrow peaks and in dips. Those at the Fermi level are averaged over about 0.1 eV, so beside a steep edge they take in its tail.", "The rest of the states lies in shells that aren't named, such as most elements' outer s, or in no orbital, as between the atoms. Most metals' empty p shells aren't projected on, so their neighbours' counts and shares take in part of that weight.", "The d shell of La is wide enough to take in part of the neighbours' states, so its weight in the filled states and at the Fermi level can be too high.", "The f shell of La is empty in the free atom, so its count is mixed in from other states, and its weight in the filled states and at the Fermi level depends much on the projection.", "The remaining notes are on the crystal's structure and ground state.", "r²SCAN can give a metal moments that are too large, or that the real one lacks, and can choose the wrong order."], "values": {"filled_shells": {"La 5d": {"electrons_per_atom": 2.3, "centre_eV": -1.89, "lower_mark_eV": -6.6, "upper_mark_eV": -0.2}, "La 4f": {"electrons_per_atom": 0.1, "centre_eV": -1.65, "lower_mark_eV": -5.2, "upper_mark_eV": -0.2}, "Zn 3d": {"electrons_per_atom": 9.9, "centre_eV": -7.54, "lower_mark_eV": -8.0, "upper_mark_eV": -7.1}, "Si 3p": {"electrons_per_atom": 3.0, "centre_eV": -2.59, "lower_mark_eV": -6.1, "upper_mark_eV": -1.1}}, "states_at_the_fermi_level_per_eV_per_atom": 0.43, "mean_states_per_eV_per_atom_in_ranges_from_the_fermi_level": {"−1.5 to 0 eV": 0.59, "−0.3 to 0 eV": 0.61, "0 to 0.3 eV": 0.54, "0 to 1.5 eV": 0.6}, "shares_at_the_fermi_level_percent": {"La 5d": 69, "Si 3p": 10, "La 4f": 6, "the rest": 15}, "states_at_the_fermi_level_per_eV_per_atom_of_its_element": {"La 5d": 0.7, "La 4f": 0.059, "Zn 3d": 0.01, "Si 3p": 0.099}}, "structure": {"cell": {"a": 4.085, "b": 4.49, "c": 18.725}, "sites": [["La", "2a", 0, 0, 0], ["La", "2a", 0, 0, 0.3711], ["La", "2b", 0, 0.5, 0.6815], ["Zn", "2b", 0, 0.5, 0.2502], ["Si", "2a", 0, 0, 0.5482], ["Si", "2a", 0, 0, 0.8203], ["Si", "2b", 0, 0.5, 0.1216]], "relaxed_in": "r²SCAN", "starting_structure": "a calculated one from the Alexandria database"}, "ground_state": {"method": "r²SCAN", "program": "our DFT code", "energy_above_hull_meV_per_atom": 17, "magnetic_order": "antiferromagnetic"}, "notes_on_the_results": {"notes": ["Within 1.5 eV of the Fermi level the density of states, per eV and atom and averaged over about 0.1 eV, is highest (1.23) at the upper end of that range. Within 1.5 eV of the Fermi level it is lowest (0.25) at −0.85 eV."]}, "run_times": {"this_property": ["Our DFT code, r²SCAN single point with density of states (14 atoms, 216 k-points, 960-point k-mesh for the density of states, spin-polarised): 2.1 min on 16 vCPUs (AMD EPYC)."]}}